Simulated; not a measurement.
{"formula": "Sr2MnSnSe5", "space_group": "Cmc2_1", "property": "effective masses", "method": {"name": "r²SCAN+rVV10 without spin–orbit coupling or phonons, as the bare bands' conductivity masses, averaged over each edge's carriers at 300 K", "program": "The DFT code and BoltzTraP2 26.3.1", "known_error": "We have no test on magnets, whose masses depend strongly on the functional."}, "notes": ["A carrier's mass is the harmonic mean over directions.", "The distance to the next band is the least at one k-point, among the states within 0.1 eV of the edge.", "Spin–orbit coupling on its heavy atoms can change the masses markedly.", "The moments are held in their order, which a real crystal may have lost at 300 K. Another order, even of nearly the same energy, can halve or double a heavy mass.", "The remaining notes are on the crystal's structure and ground state.", "r²SCAN+rVV10 can choose the wrong magnetic order, or give one to a crystal that really has none."], "caution": "Some of these results are doubtful; see the notes after them.", "values": {"electron_mass_mₑ": 0.24, "electron_masses_by_direction_mₑ": {"along c": 0.21, "along a": 0.22, "along b": 0.3}, "electron_density_of_states_mass_mₑ": 0.22, "effective_density_of_conduction_states_at_300_K_per_cm3": 2.6e+18, "distance_to_the_next_conduction_band_of_its_spin_eV": 0.47, "hole_mass_mₑ": 2.2, "hole_masses_by_direction_mₑ": {"along c": 0.96, "along b": 5.0, "along a": 8.1}, "hole_density_of_states_mass_mₑ": 3.4, "effective_density_of_valence_states_at_300_K_per_cm3": 1.6e+20, "distance_to_the_next_valence_band_of_its_spin_eV": 0.0}, "structure": {"cell": {"a": 4.113, "b": 17.933, "c": 12.961}, "sites": [["Sr", "4a", 0, 0.096, 0], ["Sr", "4a", 0, 0.1267, 0.3644], ["Mn", "4a", 0, 0.4375, 0.2294], ["Sn", "4a", 0, 0.2203, 0.6429], ["Se", "4a", 0, 0.0686, 0.619], ["Se", "4a", 0, 0.2701, 0.9977], ["Se", "4a", 0, 0.2987, 0.2863], ["Se", "4a", 0, 0.3658, 0.6744], ["Se", "4a", 0, 0.4977, 0.8952]], "relaxed_in": "r²SCAN+rVV10", "starting_structure": "a calculated one from the Alexandria database"}, "ground_state": {"method": "r²SCAN+rVV10", "program": "dft", "energy_above_hull_meV_per_atom": 43, "magnetic_order": "antiferromagnetic"}, "notes_on_the_results": {"notes": ["The gap of these bands, 0.29 eV, is well under HSE06's, 0.71, so a light band's mass is probably too light.", "The real crystal may be a metal, without these band edges.", "The magnetic cell is twice as large as the crystal's primitive cell. That folds the bands, so the next band can be the same one, brought from another wavevector.", "The remaining notes are on the crystal's structure and ground state.", "The crystal's relaxation moved far from the starting structure.", "The ground state's band edges weren't searched for again with spin–orbit coupling, so its gap with that may be too wide.", "Calculated moments can open a gap as narrow as this crystal's in one that is really a metal, as r²SCAN's do in TaSe₂, though a real gap may also be wider."]}, "run_times": {"this_property": ["r²SCAN+rVV10 single point with band energies, 9 runs (36 atoms, 48 k-points, spin-polarised): from 55 s (bands at 1 k-point) to 11 min (bands at 254 k-points) on 16 vCPUs (AMD EPYC), summing to 57 min.", "BoltzTraP2, band interpolation and Boltzmann transport (36 atoms, 18 bands, 483 irreducible k-points): 10 s on 4 vCPUs (AMD EPYC).", "Together these used 15 vCPU-hours."]}}